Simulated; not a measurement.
{"conductor": "RuAl (CsCl type)", "boundary": "Σ3 (111)[1-10] symmetric tilt boundary", "disorientation_deg": 60.0, "guest": "Mg in place of Al", "series": ["The resistance that guests add to the Σ3 (111)[1-10] symmetric tilt boundary of RuAl (CsCl type)", "The resistance that Mg adds to conductors' grain boundaries"], "method": "Landauer transmission at zero bias between two semi-infinite perfect crystals, from plane-wave PAW DFT in our DFT code, in r²SCAN, PBEsol and LAK (the meta-GGA of Lebeda, Aschebrock and Kümmel), all on one structure. The junction's potential comes from a slab of 55 atoms, with about 15 Å or more of each crystal, k-points that span 38 Å or more, a Gaussian smearing of 0.1 eV and no search for lower electronic states. Each crystal's potential comes from a bulk run of its own. The plane waves fade out smoothly around 450 eV in r²SCAN, 360 eV in PBEsol and 570 eV in LAK. The conductance per area, G, is averaged over the electrons' energies at 300 K, with the atoms at rest, and is summed over 1,389 inequivalent k-points in r²SCAN, which the program refined. With G₁ and G₂ the perfect crystals' ballistic conductances, the specific resistance is 1/G − (1/G₁ + 1/G₂)/2, a formula that takes the arriving electrons' directions to be randomised. 1 fΩ m² is 10⁻¹⁵ Ω m². Those sizes and methods are of the cell with 6.49 guests per nm². The clean boundary has the same cutoffs, in its own repeat.", "structure_found_by": "The clean boundary is flat, ordered and at 0 K. 1,140 trials on interatomic potentials, ranked by the learned potential PET-MAD, proposed its forms, at the crystal's own composition. r²SCAN relaxed the best in a periodic bicrystal, whose boundaries are about 12 Å apart, and this is the lowest that ended soundly, or the simplest that ties with it. It was then set between two perfect crystals at r²SCAN's lattice, which were held at the offset of that bicrystal's grains, and r²SCAN relaxed the 19 Å between them again, in a slab with about 7 Å or more of each. At 1.62 guests per nm², a learned potential proposed the guest's sites, r²SCAN relaxed 2 of them, and the lowest sound one was taken. Each denser cell starts from that site in a smaller repeat, with no new search, so it needn't be the lowest form at its coverage, and whether it would form wasn't calculated. Every cell was relaxed as a bicrystal with guests at one of its two boundaries, whose grains could part and slide, and then between perfect crystals as the clean one was. The guests are an ordered array, and not a random one. The dilute guest had no moment over 0.1 μB, so no cell has spin.", "tests": "On 15 ordered grain boundaries in 11 conductors, 25 Å of each crystal in the slab changed the resistance by at most 0.5%. Relaxing a region about 10 Å thicker around each of those boundaries changed its resistance by at most 2%. As a second code, SIESTA with TBtrans repeated 200 of our smaller ordered boundaries in PBEsol, on the same structures and by the same formula. Of those, 95 had a guest, and 183 were drawn at random. It gave no result on 2 more. Our DFT code's whole resistance differed from SIESTA's by a median 1.3%, and by at most 20%. In seven null tests, in which the guest was the host's own atom in a shaken supercell, the resistance came within 1.5% of the clean boundary's, and our margin for a real change is twice that. Without the refined run, what the guests add in the main method moved by a median 0.2% of the clean boundary's resistance, and by at most 3%, in 51 cells of 19 cases. A null test at copper's coherent twin was then 3.6% off, so without that run the margin is 7% at a boundary that reflects under a tenth.", "lab_check": "We found no usable measurement of what a known amount of an impurity adds to a boundary's resistance. On elemental metals' clean boundaries this method missed its lab check, as in earlier studies, since real polycrystals resisted up to several times as much.", "the_dilute_site": {"about": "In r²SCAN, PBEsol and RPBE, on r²SCAN's structures, scaled to each method's lattice, at a fixed length and at 0 K. A negative energy favours the boundary over the guest's lowest such site in the bulk. In 20 tests, twice the area moved such an energy by about 0.04 eV on average (3 to 6% of the mean size), and by 0.2 eV at most. The lab check above isn't of these energies.", "sort": "in place of Al", "distance_from_the_boundary's_plane_A": 0.0, "segregation_energy_eV": {"r²SCAN": -1.07, "PBEsol": -1.0, "RPBE": -0.96}}, "by_coverage": [{"guests_per_nm2": 1.62, "guests'_spacing_along_their_rows_and_between_those_A": [8.4, 7.3], "doubts": ["Some of these results are doubtful; see the notes after them."], "results": {"r²SCAN": {"specific_resistance_fOhm_m2": 1.38, "conductance_per_fOhm_m2": 0.4759, "perfect_crystal's_ballistic_conductance_per_fOhm_m2": 1.39, "percent_of_channels_reflected": 65.7, "program's_estimate_of_the_k_sum's_error_in_the_conductance_percent": 0.8}, "PBEsol": {"specific_resistance_fOhm_m2": 1.37, "conductance_per_fOhm_m2": 0.4783, "perfect_crystal's_ballistic_conductance_per_fOhm_m2": 1.38, "percent_of_channels_reflected": 65.5, "program's_estimate_of_the_k_sum's_error_in_the_conductance_percent": 0.7}, "LAK": {"specific_resistance_fOhm_m2": 1.41, "conductance_per_fOhm_m2": 0.47, "perfect_crystal's_ballistic_conductance_per_fOhm_m2": 1.39, "percent_of_channels_reflected": 66.1, "program's_estimate_of_the_k_sum's_error_in_the_conductance_percent": 0.7}}, "clean_boundary's_specific_resistance_fOhm_m2": {"r²SCAN": 1.5, "PBEsol": 1.5, "LAK": 1.53}, "added_resistance_fOhm_m2": {"r²SCAN": -0.12, "PBEsol": -0.13, "LAK": -0.12}, "added_as_percent_of_the_clean": {"r²SCAN": -8, "PBEsol": -9, "LAK": -8}, "agreement": "All 3 methods with a value have it lower the resistance, by 8% to 9%.", "in_r²SCAN": {"guest's_neighbours_within_1.25_times_its_shortest_bonds_A": {"Ru": [2.7, 2.7, 2.73, 2.73, 2.73, 2.73, 2.73, 2.73], "Al": [3.1, 3.1, 3.11, 3.11, 3.11, 3.11]}, "widening_over_the_clean_boundary_A": 0.02, "grains'_slide_from_the_start_A": 0.0, "largest_change_in_a_distance_under_3.5_A_from_the_start_A": 0.01, "guest's_Bader_charge_e": 1.59}, "notes_on_the_results": {"doubts": ["In r²SCAN and PBEsol and LAK this cell or the clean one lacks the second, refined self-consistent run, so their difference is less sure."]}}, {"guests_per_nm2": 3.24, "guests'_spacing_along_their_rows_and_between_those_A": [4.2, 7.3], "doubts": ["Some of these results are doubtful; see the notes after them."], "results": {"r²SCAN": {"specific_resistance_fOhm_m2": 1.28, "conductance_per_fOhm_m2": 0.4997, "perfect_crystal's_ballistic_conductance_per_fOhm_m2": 1.39, "percent_of_channels_reflected": 64.0, "program's_estimate_of_the_k_sum's_error_in_the_conductance_percent": 0.8}, "PBEsol": {"specific_resistance_fOhm_m2": 1.27, "conductance_per_fOhm_m2": 0.5022, "perfect_crystal's_ballistic_conductance_per_fOhm_m2": 1.39, "percent_of_channels_reflected": 63.8, "program's_estimate_of_the_k_sum's_error_in_the_conductance_percent": 0.7}, "LAK": {"specific_resistance_fOhm_m2": 1.31, "conductance_per_fOhm_m2": 0.4933, "perfect_crystal's_ballistic_conductance_per_fOhm_m2": 1.39, "percent_of_channels_reflected": 64.4, "program's_estimate_of_the_k_sum's_error_in_the_conductance_percent": 0.7}}, "clean_boundary's_specific_resistance_fOhm_m2": {"r²SCAN": 1.5, "PBEsol": 1.5, "LAK": 1.53}, "added_resistance_fOhm_m2": {"r²SCAN": -0.22, "PBEsol": -0.23, "LAK": -0.22}, "added_as_percent_of_the_clean": {"r²SCAN": -15, "PBEsol": -15, "LAK": -15}, "agreement": "All 3 methods with a value have it lower the resistance, by 15%.", "in_r²SCAN": {"guest's_neighbours_within_1.25_times_its_shortest_bonds_A": {"Ru": [2.7, 2.7, 2.72, 2.72, 2.72, 2.72, 2.73, 2.73], "Al": [3.12, 3.12, 3.12, 3.12, 3.12, 3.12]}, "widening_over_the_clean_boundary_A": 0.05, "grains'_slide_from_the_start_A": 0.0, "largest_change_in_a_distance_under_3.5_A_from_the_start_A": 0.05, "guest's_Bader_charge_e": 1.59}, "notes_on_the_results": {"doubts": ["In r²SCAN and PBEsol and LAK this cell or the clean one lacks the second, refined self-consistent run, so their difference is less sure."]}}, {"guests_per_nm2": 6.49, "guests'_spacing_along_their_rows_and_between_those_A": [4.2, 3.7], "doubts": ["Some of these results are doubtful; see the notes after them."], "results": {"r²SCAN": {"specific_resistance_fOhm_m2": 1.1, "conductance_per_fOhm_m2": 0.5489, "perfect_crystal's_ballistic_conductance_per_fOhm_m2": 1.39, "percent_of_channels_reflected": 60.4, "program's_estimate_of_the_k_sum's_error_in_the_conductance_percent": 0.7}, "PBEsol": {"specific_resistance_fOhm_m2": 1.08, "conductance_per_fOhm_m2": 0.5549, "perfect_crystal's_ballistic_conductance_per_fOhm_m2": 1.39, "percent_of_channels_reflected": 60.0, "program's_estimate_of_the_k_sum's_error_in_the_conductance_percent": 0.7}, "LAK": {"specific_resistance_fOhm_m2": 1.14, "conductance_per_fOhm_m2": 0.5362, "perfect_crystal's_ballistic_conductance_per_fOhm_m2": 1.39, "percent_of_channels_reflected": 61.3, "program's_estimate_of_the_k_sum's_error_in_the_conductance_percent": 0.7}}, "clean_boundary's_specific_resistance_fOhm_m2": {"r²SCAN": 1.5, "PBEsol": 1.5, "LAK": 1.53}, "added_resistance_fOhm_m2": {"r²SCAN": -0.4, "PBEsol": -0.42, "LAK": -0.39}, "added_as_percent_of_the_clean": {"r²SCAN": -27, "PBEsol": -28, "LAK": -25}, "agreement": "All 3 methods with a value have it lower the resistance, by 25% to 28%.", "in_r²SCAN": {"guest's_neighbours_within_1.25_times_its_shortest_bonds_A": {"Ru": [2.7, 2.7, 2.7, 2.7, 2.7, 2.7, 2.71, 2.71], "Al": [3.14, 3.14, 3.14, 3.14, 3.14, 3.14]}, "widening_over_the_clean_boundary_A": 0.09, "grains'_slide_from_the_start_A": 0.01, "largest_change_in_a_distance_under_3.5_A_from_the_start_A": 0.05, "guest's_Bader_charge_e": 1.59}, "notes_on_the_results": {"doubts": ["In r²SCAN and PBEsol and LAK this cell or the clean one lacks the second, refined self-consistent run, so their difference is less sure."]}}], "the_boundary": {"about": "In r²SCAN, for the clean boundary in the periodic bicrystal. A bond joins unlike atoms within 3.23 Å. An atom is disturbed if its neighbours lie, as a root mean square, over a tenth of the shortest bond from their places in either grain.", "lattice_constants_A": [2.983, 2.983, 2.983], "energy_J_m2": 1.557, "excess_volume_A3_per_A2": 0.43, "repeat's_area_A2": 15.4, "the_boundary's_plane_is": "a mirror", "disturbed_atoms_per_nm2": 32.4, "net_bonds_missing_per_nm2": 13.0, "shortest_distances_A": {"bicrystal": {"Al–Al": 2.92, "Al–Ru": 2.49, "Ru–Ru": 2.32}, "bulk": {"Al–Al": 2.98, "Al–Ru": 2.58, "Ru–Ru": 2.98}}}, "structure_at_6.49_guests_per_nm2": {"guest's_place_among_the_atoms_between_counted_from_0": 10, "repeat_in_the_plane_A": [[4.2186, 0.0, 0.0], [2.1093, 3.6535, 0.0]], "lower_crystal": {"fills_the_heights_below_A": 3.224, "vectors_A": [[-2.1093, 3.6535, 0.0], [-4.2186, 0.0, 0.0], [-2.1093, 1.2178, 1.7223]], "atoms_A": [["Ru", 2.108, 0.003, 6.238], ["Al", 2.108, 0.003, 8.822]]}, "atoms_between_A": [["Al", 2.108, 0.003, 3.642], ["Ru", 2.108, 2.439, 4.519], ["Al", 4.218, 1.221, 5.393], ["Ru", 2.108, 0.003, 6.215], ["Al", 2.109, 2.439, 7.139], ["Ru", 4.218, 1.221, 7.98], ["Al", 2.109, 0.003, 8.73], ["Ru", 2.109, 2.439, 9.819], ["Al", 4.218, 1.221, 10.538], ["Ru", 2.109, 0.004, 11.353], ["Mg", 2.109, 2.439, 12.527], ["Ru", 2.108, 0.003, 13.701], ["Al", 4.218, 1.221, 14.516], ["Ru", 2.109, 2.439, 15.235], ["Al", 2.109, 0.003, 16.324], ["Ru", 4.218, 1.221, 17.074], ["Al", 2.109, 2.439, 17.916], ["Ru", 2.109, 0.003, 18.839], ["Al", 4.219, 1.221, 19.662], ["Ru", 2.109, 2.439, 20.535], ["Al", 2.109, 0.004, 21.412]], "upper_crystal": {"fills_the_heights_above_A": 21.83, "vectors_A": [[2.1093, -3.6535, 0.0], [4.2186, 0.0, 0.0], [2.1093, -1.2178, 1.7223]], "atoms_A": [["Ru", 2.11, 0.004, 18.816], ["Al", 2.11, 0.004, 21.399]]}}, "run_times": ["r²SCAN relaxation between two leads, in our DFT code, 2 runs (37 atoms): 12 to 142 s each on 16 vCPUs (AMD EPYC, Intel Xeon).", "r²SCAN relaxation of a bicrystal and its third vector, in our DFT code, 2 runs (112 atoms): 30 to 224 s each on 32 vCPUs (Intel Xeon).", "r²SCAN relaxation between two leads, in our DFT code, 2 runs (74 to 148 atoms): 76 to 156 s each on 32 vCPUs (AMD EPYC).", "r²SCAN transmission in our DFT code, 2 runs (110 to 220 atoms): 845 to 6,513 s each on 32 vCPUs (AMD EPYC, Intel Xeon).", "PBEsol transmission in our DFT code, 2 runs (110 to 220 atoms): 1,419 to 7,385 s each on 32 vCPUs (Intel Xeon).", "LAK transmission in our DFT code, 2 runs (110 to 220 atoms): 1,642 to 5,451 s each on 32 vCPUs (AMD EPYC, Intel Xeon).", "r²SCAN transmission in our DFT code, 2 runs (55 atoms): 186 to 722 s each on 16 vCPUs (AMD EPYC, Intel Xeon).", "PBEsol transmission in our DFT code, 2 runs (55 atoms): 139 to 1,597 s each on 16 vCPUs (Intel Xeon, Intel Xeon 6975P-C).", "LAK transmission in our DFT code, 2 runs (55 atoms): 338 to 1,208 s each on 16 vCPUs (Intel Xeon, Intel Xeon 6975P-C).", "r²SCAN relaxation of a bicrystal and its third vector, in our DFT code, 4 runs (28 to 56 atoms): 13 to 78 s each on 16 vCPUs (Intel Xeon)."]}